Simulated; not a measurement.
{"formula": "CeCuOSe", "space_group": "P4/nmm", "property": "magnetic ground state among collinear orders", "method": {"name": "r²SCAN", "program": "dft", "known_error": "On compounds of Ce, Yb and the actinides in our tests, it told rightly whether a magnet has a net moment or is an antiferromagnet in 29 of 41, and gave moments to 30 of 43 that have no magnetic order. Its competing phases and elements may have used any of our builds. Put on one zero, their energies agreed within 0.13 meV per atom in nine of ten, but about one magnetic run in fifty ended in another state."}, "notes": ["The moments are spins alone, and a site's is that within a sphere whose radius is about 0.4 of its atom's shortest bond.", "r²SCAN leaves the 4f electron of trivalent Ce at the Fermi level, which can make an insulator a metal. A partly filled 4f shell has several states in r²SCAN, and a calculation can end in one that is up to 0.1 eV per atom above the lowest. r²SCAN binds monovalent Cu in oxides too weakly against divalent Cu and the metal, by about 0.1 eV for each Cu atom in our test against measurement. So it makes Cu₂O unstable against CuO and Cu, though the real one is stable.", "Beside the open 4f shell of trivalent Ce, Eu or Yb, the gap in r²SCAN usually opens at the 4f levels, and was 4 to 8 times too narrow in our tests on five oxides.", "The moment on Ce is the spin alone, without the orbital moment, which opposes the spin and is usually larger."], "caution": "Some of these results are doubtful; see the notes after them.", "structure": {"origin_choice": 2, "cell": {"a": 4.016, "c": 8.779}, "sites": [["Ce", "2c", 0.25, 0.25, 0.3608], ["Cu", "2a", 0.75, 0.25, 0], ["O", "2b", 0.75, 0.25, 0.5], ["Se", "2c", 0.25, 0.25, 0.8298]], "relaxed_in": "r²SCAN", "starting_structure": "a calculated one from the Open Quantum Materials Database"}, "values": {"magnetic_order": "ferromagnetic", "kind_of_order_is_decided_in_this_method": false, "net_moment_μB_per_formula_unit": 1.0, "magnetisation_T": 0.16, "site_moments_μB": {"Ce": 0.92}, "list_of_orders_from_another_structure_or_filling": [{"order": "spins opposed in half of the Ce–Ce pairs at 3.75 Å, half at 4.00 Å and half at 6.96 Å", "energy_meV_per_magnetic_atom": -86}, {"order": "spins opposed in 1/4 of the Ce–Ce pairs at 3.75 Å, half at 4.00 Å and 1/4 at 6.96 Å", "energy_meV_per_magnetic_atom": -83}, {"order": "spins opposed in none of the Ce–Ce pairs at 3.75 Å, none at 4.00 Å and all at 6.96 Å", "energy_meV_per_magnetic_atom": -23}, {"order": "spins opposed in all of the Ce–Ce pairs at 3.75 Å, none at 4.00 Å and all at 6.96 Å", "energy_meV_per_magnetic_atom": -19.9}, {"order": "parallel spins", "energy_meV_per_magnetic_atom": 0}]}, "ground_state": {"method": "r²SCAN", "program": "dft", "energy_above_hull_meV_per_atom": 45}, "notes_on_the_results": {"notes": ["By their coarse meshes of k-points, the list's energies can be several meV off.", "The magnetic order is undecided, since an order that lay near or below parallel spins in rougher runs has no final run on this structure. The values are for the lowest that has one.", "This is the lowest state found from eight collinear starts. The list's distances and energies, per Ce, are from rougher runs with fewer k-points, on the structure to which parallel spins first relaxed. With the two compared states relaxed and with the full k-points, the best other state (spins opposed in all of the pairs at 3.75 Å, none at 4.00 Å and all at 6.96 Å) lies 1.7 meV per Ce higher. The list leaves out further states, from +5.0 up.", "Parallel spins gain 90 meV per Ce by a distortion that changes the crystal's symmetry, to which an opposed order led. Much of that gain may come from another filling of the f orbitals, and not from the atoms' moves.", "A distortion to a lower symmetry shifts atoms by up to 0.02 Å, which is averaged out in the structure that is given. Before that averaging, Ce has 4 O (1 at 2.33 and 3 at 2.36 Å).", "Another order, which lay 23 meV per Ce below parallel spins in the rougher runs, has no final run on this state's structure. So their lead may be smaller.", "The list is from before parallel spins gained 90 meV per Ce, so its differences hold much of that gain, and aren't couplings of the spins."]}}